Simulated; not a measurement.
{"formula": "Sr2GaBiSb", "space_group": "Pmmn", "property": "Mössbauer parameters", "of": {"nucleus": "121Sb"}, "method": {"name": "r²SCAN+rVV10", "program": "dft", "known_error": "In our tests its isomer shifts missed 16 measured ones by 0.5 mm/s on average, and its quadrupole couplings missed 83 measured ones of various elements, three of them Sb's, by 10% in the median."}, "notes": ["The parameters are for atoms at rest. Velocities are for the γ ray of 37.13 keV. The coupling is eQVzz, for the ground level's tabulated quadrupole moment Q of −543 mb (Stone, IAEA, INDC(NDS)-0833, 2021).", "The isomer shift is against InSb, from the density at the nucleus by a straight line that is fitted to the measured shifts of 16 sites. In our tests that line put InSb itself at +0.47 mm/s, and not at zero. How well it ranks similar crystals hasn't been tested.", "Spin–orbit coupling is left out, which can move the gradients at and beside Bi and Sb. In our tests it moved some heavy elements' by next to nothing, and Bi's in Bi₂Se₃ by over half."], "values": {"sites": {"Sb": {"isomer_shift_mm_per_s": 1.05, "quadrupole_coupling_mm_per_s": -9.09, "Vzz_1e21_V_per_m2": 20.7, "asymmetry": 0.39, "Vzz_axis": "along c (towards a neighbouring Ga)"}}}, "structure": {"origin_choice": 2, "cell": {"a": 4.988, "b": 8.501, "c": 7.897}, "sites": [["Sr", "4e", 0.25, 0.5068, 0.2302], ["Ga", "2a", 0.25, 0.25, 0.5702], ["Bi", "2b", 0.25, 0.75, 0.5893], ["Sb", "2a", 0.25, 0.25, 0.9036]], "relaxed_in": "r²SCAN+rVV10", "starting_structure": "a calculated one from the Alexandria database"}, "ground_state": {"method": "r²SCAN+rVV10", "program": "dft", "energy_above_hull_meV_per_atom": 79, "magnetic_order": "none"}, "notes_on_the_results": {"notes": ["By Löwdin's projections, Sb's valence shell holds 1.46 s and 3.87 p electrons, of which the p orbital along the axis of Vzz holds 1.10 electrons, and the two across it 1.39 each on average. These counts move charge from anions to cations, so they compare only between sites with like neighbours, and to about 0.03 electron. In our tests such counts followed large changes of a gradient, but not always those of about 10%. In a few test crystals an s electron was worth about −19 mm/s of shift, and a p electron +1.", "The remaining notes are on the crystal's structure and ground state.", "The crystal's relaxation began in space group P2_1/m with 10 atoms in the primitive cell, and ended within 0.03 Å of the higher symmetry of space group Pmmn."]}, "run_times": {"this_property": ["r²SCAN+rVV10 single point with electric field gradients, 2 runs (10 atoms): 25 s (560 k-points) and 51 s (1,176 k-points) on 16 vCPUs (AMD EPYC).", "r²SCAN+rVV10 single point (10 atoms, 280 k-points): 22 s on 16 vCPUs (AMD EPYC).", "Together these used 26 vCPU-minutes."]}}